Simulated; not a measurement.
{"formula": "Al2O3", "crystal": "Al2O3", "space_group": "R-3c", "property": "how much a point defect lowers the lattice thermal conductivity", "of": {"defect": "Ta on Al's site", "site": "12c (0, 0, 0.1482)", "charge": 2, "unpaired_electrons": 0, "guest's_distance_from_that_site_in_r²SCAN_Å": 0.04, "masses_amu": {"Ta": 180.9, "Al": 27.0}, "1e20_per_cm3_as_percent_of_the_atoms": 0.085}, "series": ["Defects on Al's site in Al2O3, at a charge of +2, as scatterers of heat", "Ta on Al's site in Al2O3, at each charge, as a scatterer of heat", "Ta on Al's site in different crystals, at a charge of +2, as a scatterer of heat"], "method": {"programs": "VASP 6.6.1 for the forces, phono3py 4.13 for three-phonon scattering and the Boltzmann equation, FourPhonon 1.3 for four-phonon scattering, and our own scripts for the sum over the three lowest branches, isotope scattering (by Tamura's formula), relaxations, force constants and T-matrix", "steps": ["The defect's spin and starting structure were taken from a separate search of ours in VASP, among several structures. By that search's energies in r²SCAN, set against HSE06's band edges, this is its stable charge for Fermi levels from 0 to 4.52 eV above the valence-band top, in a gap of 8.11 eV.", "It was relaxed in r²SCAN in supercells of 80 and 160 sites, and from r²SCAN's structure in HSE06 and in PBEsol in 80, each at that method's own lattice constants, in a uniform background charge. Its distances and stretching constants are given for the large supercell in r²SCAN, and for the small one in the other two.", "In each of those, force constants were calculated for the guest and its first neighbours, and for any far-moved or spin-bearing atoms and their neighbours, by moves of ±0.02 Å, with symmetry used for equivalent atoms. In r²SCAN's small supercell that was done for the nearest 11 atoms, out to about the second neighbours, and every method takes the outer ones' part from there. HSE06 and PBEsol take the change from the small supercell to the large one from r²SCAN. Further out, to about 8 Å, the change in the force constants comes from the defect's strain and the pure crystal's third-order constants.", "Each phonon's rate of scattering is the T-matrix's, which holds to all orders for one defect in an endless crystal (after Mingo and others, 2010). It's averaged over the defect's orientations, multiplied by the concentration, and added to the phonon's other rates. A rate that is given for a frequency is a weighted mean over the phonons within about 12% of it, each scaled to it as the fourth power (or within about 20% and as the square, for the pure crystal's). So near a sharp resonance it can be far from the rate at that very frequency. Mass and bonds interfere, so their separate parts don't add up to the whole. A resonance here is a frequency at which one scattering channel's phase shift rises through an odd multiple of π/2, where that channel scatters as strongly as it can. It may be sharp or very broad, and is counted only if the shift goes on by at least 0.1π before it falls back. The shifts are found with the crystal's spectrum smoothed over about 0.2% of its highest frequency, so a resonance that needs a sharper feature of that spectrum, such as a flat band's edge, isn't counted. In 200 tests on coarser grids of frequencies and wavevectors, 96% gave the same result within 3%. In the others the lowest resonance moved by up to 60%, or was found on only one grid.", "The pure crystal was relaxed in each method, at 0 K and with no thermal expansion. HSE06's was relaxed in r²SCAN with the hybrid's change in the forces and stress added, as found in a supercell of 80 atoms.", "Its harmonic force constants come from moving each atom by ±0.02 Å, in r²SCAN in a supercell of 160 atoms. HSE06's and PBEsol's are those, plus the method's own difference from r²SCAN in 80 atoms. Each supercell has one k-point, away from Γ, and a cutoff of 420 eV. The dipoles' long-range part has VASP's Born charges in PBEsol, and the electronic permittivity in r²SCAN from our DFT code. It's multiplied by 1.01 in HSE06 and 0.92 in PBEsol, as fitted to their distant force constants.", "Its third- and fourth-order constants were fitted to the forces in small, randomly shaken supercells, in r²SCAN and in PBEsol. HSE06 has no fit of its own. It takes r²SCAN's, with the third order multiplied by 0.99, the ratio of the two methods' cubic forces in one shaken supercell.", "The conductivity is the lattice's alone, with three-phonon, four-phonon and natural isotope scattering, and is a mean over directions unless one is named. Relaxation times were summed over a mesh of 2,535 wavevectors, except in the three lowest branches, which our own script summed over 6,000 distinct ones that crowd towards Γ. There the three- and four-phonon rates are interpolated, with the three-phonon ones near Γ calculated on meshes two and four times as fine. For longer waves than were calculated, both are taken to fall as the square of the frequency. What the full solution of the Boltzmann equation adds to the relaxation times' result was taken from a mesh of 441 wavevectors, and the tunnelling between branches was added."], "known_error": "This method missed our pass mark against measurements at 300 K. For 11 impurities that give few free carriers, r²SCAN's added thermal resistivity is typically off by a factor of 1.6, either way, where the mark was 1.5. The worst three are off by 2.5 to 3, and the conductivity itself typically by 22%. Of 21 pairs of their samples that differ clearly, 15 are in the right order. A twelfth impurity gave no result. No oxide is in that check. It's much worse for dopants that give free carriers. For five in Si, 3C-SiC and GaN, the measured added resistivity is typically four times r²SCAN's, and can be far more, probably because the carriers' own scattering is left out. So these values aren't those of a crystal with that many free carriers. The change in the force constants is cut off beyond the nearest atoms, in every method alike. Against r²SCAN's own forces for a frozen sound wave, on ten dopants, that put the bonds' part of the scattering off by about 10% in the middle of the acoustic band, and by a typical factor of 1.5 (2.7 at worst) at the lowest frequencies tested, either way. Against published calculations of 12 defects, r²SCAN's added resistivity is within 40% for nine. For three shallow dopants it's about two to four times smaller than theirs, which we haven't explained."}, "results": {"r²SCAN": {"mean_conductivity_at_300_K_without_free_carriers_W_per_m_K": {"pure": 38.8, "1e17 per cm³": 38.8, "1e18 per cm³": 38.4, "1e19 per cm³": 35.6, "1e20 per cm³": 25.3, "1e21 per cm³": 10.9}, "defects_per_cm3_that_lower_it_by": {"a tenth": 1.3e+19, "half": 2.3e+20}, "with_1e20_defects_per_cm3": {"fall_at_300_K_percent": 35, "added_thermal_resistivity_at_300_K_m_K_per_kW": 14, "conductivity_at_300_K_with_part_of_the_scattering_W_per_m_K": {"the change of mass alone": 27.8, "the change of the bonds alone": 32.5}, "other_conductivities_W_per_m_K": {"across c, at 300 K": {"pure": 38.9, "with_defects": 25.6}, "along c, at 300 K": {"pure": 38.7, "with_defects": 24.7}, "at 200 K": {"pure": 76.0, "with_defects": 38.4}, "at 400 K": {"pure": 26.5, "with_defects": 19.4}, "at 600 K": {"pure": 16.7, "with_defects": 13.6}, "with boundaries that limit free paths to 20 nm, at 300 K": {"pure": 13.3, "with_defects": 10.5}, "with boundaries that limit free paths to 100 nm, at 300 K": {"pure": 22.5, "with_defects": 15.4}, "with boundaries that limit free paths to 1000 nm, at 300 K": {"pure": 32.2, "with_defects": 20.2}}, "below_which_half_of_the_heat_is_carried_by_relaxation_times_at_300_K": {"frequency_THz": {"pure": 5.1}, "free_path_nm": {"pure": 53}}, "mean_scattering_rates_of_phonons_at_300_K_per_ns": {"2 THz": {"by_the_defects": 5.5, "by_their_mass_alone": 4.0, "by_their_bonds_alone": 0.44, "in_the_pure_crystal": 33}, "3 THz": {"by_the_defects": 150, "by_their_mass_alone": 61, "by_their_bonds_alone": 2.5, "in_the_pure_crystal": 75}, "4 THz": {"by_the_defects": 430, "by_their_mass_alone": 560, "by_their_bonds_alone": 9.3, "in_the_pure_crystal": 130}, "6 THz": {"by_the_defects": 110, "by_their_mass_alone": 88, "by_their_bonds_alone": 110, "in_the_pure_crystal": 260}, "8 THz": {"by_the_defects": 140, "by_their_mass_alone": 70, "by_their_bonds_alone": 150, "in_the_pure_crystal": 360}, "12 THz": {"by_the_defects": 180, "by_their_mass_alone": 43, "by_their_bonds_alone": 170, "in_the_pure_crystal": 350}}}, "lowest_resonance": {"frequency_THz": 3.6}, "the_guest's_neighbours": [{"to": "3 O", "distance_Å": 1.91, "stretching_constant_eV_per_Å2": 19.2}, {"to": "3 O", "distance_Å": 2.04, "stretching_constant_eV_per_Å2": 7.7}], "Al's_neighbours_in_the_pure_crystal": [{"to": "3 O", "distance_Å": 1.85, "stretching_constant_eV_per_Å2": 6.7}, {"to": "3 O", "distance_Å": 1.97, "stretching_constant_eV_per_Å2": 1.5}], "principal_stiffnesses_against_moving_that_atom_alone_eV_per_Å2": {"Ta": [35.2, 42.0, 42.0], "Al in the pure crystal": [20.3, 23.0, 23.0]}}, "HSE06": {"mean_conductivity_at_300_K_without_free_carriers_W_per_m_K": {"pure": 36.7, "1e17 per cm³": 36.6, "1e18 per cm³": 36.3, "1e19 per cm³": 33.8, "1e20 per cm³": 24.2, "1e21 per cm³": 10.6}, "defects_per_cm3_that_lower_it_by": {"a tenth": 1.4e+19, "half": 2.5e+20}, "with_1e20_defects_per_cm3": {"fall_at_300_K_percent": 34, "added_thermal_resistivity_at_300_K_m_K_per_kW": 14, "conductivity_at_300_K_with_part_of_the_scattering_W_per_m_K": {"the change of mass alone": 26.5, "the change of the bonds alone": 31.0}, "other_conductivities_W_per_m_K": {"across c, at 300 K": {"pure": 36.7, "with_defects": 24.4}, "along c, at 300 K": {"pure": 36.6, "with_defects": 23.7}, "at 200 K": {"pure": 71.3, "with_defects": 36.7}, "at 400 K": {"pure": 25.2, "with_defects": 18.6}, "at 600 K": {"pure": 15.9, "with_defects": 13.1}, "with boundaries that limit free paths to 20 nm, at 300 K": {"pure": 12.9, "with_defects": 10.2}, "with boundaries that limit free paths to 100 nm, at 300 K": {"pure": 21.5, "with_defects": 14.8}, "with boundaries that limit free paths to 1000 nm, at 300 K": {"pure": 30.5, "with_defects": 19.4}}, "below_which_half_of_the_heat_is_carried_by_relaxation_times_at_300_K": {"frequency_THz": {"pure": 5.1}, "free_path_nm": {"pure": 51}}, "mean_scattering_rates_of_phonons_at_300_K_per_ns": {"2 THz": {"by_the_defects": 5.6, "by_their_mass_alone": 4.2, "by_their_bonds_alone": 0.46, "in_the_pure_crystal": 35}, "3 THz": {"by_the_defects": 150, "by_their_mass_alone": 67, "by_their_bonds_alone": 2.6, "in_the_pure_crystal": 80}, "4 THz": {"by_the_defects": 430, "by_their_mass_alone": 550, "by_their_bonds_alone": 9.9, "in_the_pure_crystal": 140}, "6 THz": {"by_the_defects": 110, "by_their_mass_alone": 84, "by_their_bonds_alone": 110, "in_the_pure_crystal": 280}, "8 THz": {"by_the_defects": 140, "by_their_mass_alone": 69, "by_their_bonds_alone": 150, "in_the_pure_crystal": 380}, "12 THz": {"by_the_defects": 180, "by_their_mass_alone": 42, "by_their_bonds_alone": 170, "in_the_pure_crystal": 380}}}, "lowest_resonance": {"frequency_THz": 3.5}, "the_guest's_neighbours": [{"to": "3 O", "distance_Å": 1.9, "stretching_constant_eV_per_Å2": 19.0}, {"to": "3 O", "distance_Å": 2.03, "stretching_constant_eV_per_Å2": 7.4}], "Al's_neighbours_in_the_pure_crystal": [{"to": "3 O", "distance_Å": 1.85, "stretching_constant_eV_per_Å2": 6.4}, {"to": "3 O", "distance_Å": 1.97, "stretching_constant_eV_per_Å2": 1.4}], "principal_stiffnesses_against_moving_that_atom_alone_eV_per_Å2": {"Ta": [36.1, 42.6, 42.6], "Al in the pure crystal": [19.9, 22.7, 22.7]}}, "PBEsol": {"mean_conductivity_at_300_K_without_free_carriers_W_per_m_K": {"pure": 35.9, "1e17 per cm³": 35.9, "1e18 per cm³": 35.5, "1e19 per cm³": 33.0, "1e20 per cm³": 23.7, "1e21 per cm³": 10.3}, "defects_per_cm3_that_lower_it_by": {"a tenth": 1.3e+19, "half": 2.5e+20}, "with_1e20_defects_per_cm3": {"fall_at_300_K_percent": 34, "added_thermal_resistivity_at_300_K_m_K_per_kW": 14, "conductivity_at_300_K_with_part_of_the_scattering_W_per_m_K": {"the change of mass alone": 25.9, "the change of the bonds alone": 30.1}, "other_conductivities_W_per_m_K": {"across c, at 300 K": {"pure": 36.1, "with_defects": 24.1}, "along c, at 300 K": {"pure": 35.5, "with_defects": 22.9}, "at 200 K": {"pure": 69.5, "with_defects": 35.9}, "at 400 K": {"pure": 24.7, "with_defects": 18.2}, "at 600 K": {"pure": 15.6, "with_defects": 12.8}, "with boundaries that limit free paths to 20 nm, at 300 K": {"pure": 12.7, "with_defects": 10.1}, "with boundaries that limit free paths to 100 nm, at 300 K": {"pure": 21.2, "with_defects": 14.6}, "with boundaries that limit free paths to 1000 nm, at 300 K": {"pure": 29.9, "with_defects": 19.1}}, "below_which_half_of_the_heat_is_carried_by_relaxation_times_at_300_K": {"frequency_THz": {"pure": 5.0}, "free_path_nm": {"pure": 49}}, "mean_scattering_rates_of_phonons_at_300_K_per_ns": {"2 THz": {"by_the_defects": 6.8, "by_their_mass_alone": 4.7, "by_their_bonds_alone": 0.48, "in_the_pure_crystal": 36}, "3 THz": {"by_the_defects": 250, "by_their_mass_alone": 83, "by_their_bonds_alone": 2.7, "in_the_pure_crystal": 81}, "4 THz": {"by_the_defects": 290, "by_their_mass_alone": 510, "by_their_bonds_alone": 10, "in_the_pure_crystal": 140}, "6 THz": {"by_the_defects": 100, "by_their_mass_alone": 77, "by_their_bonds_alone": 140, "in_the_pure_crystal": 280}, "8 THz": {"by_the_defects": 140, "by_their_mass_alone": 67, "by_their_bonds_alone": 140, "in_the_pure_crystal": 360}, "12 THz": {"by_the_defects": 180, "by_their_mass_alone": 39, "by_their_bonds_alone": 170, "in_the_pure_crystal": 380}}}, "lowest_resonance": {"frequency_THz": 3.4}, "the_guest's_neighbours": [{"to": "3 O", "distance_Å": 1.91, "stretching_constant_eV_per_Å2": 18.4}, {"to": "3 O", "distance_Å": 2.04, "stretching_constant_eV_per_Å2": 7.3}], "Al's_neighbours_in_the_pure_crystal": [{"to": "3 O", "distance_Å": 1.86, "stretching_constant_eV_per_Å2": 6.4}, {"to": "3 O", "distance_Å": 1.97, "stretching_constant_eV_per_Å2": 1.6}], "principal_stiffnesses_against_moving_that_atom_alone_eV_per_Å2": {"Ta": [33.4, 40.1, 40.1], "Al in the pure crystal": [19.0, 21.7, 21.7]}}}, "agreement": "At 300 K, 1e20 of these defects per cm³ lower the mean conductivity by 35% in r²SCAN, 34% in HSE06 and 34% in PBEsol. So the methods agree closely on the added resistivity, whose largest value is 1.04 times the smallest. Beside that of the Al that it replaces, the guest's mean stiffness is 80% higher in r²SCAN, 86% higher in HSE06 and 82% higher in PBEsol. In every method the change of mass alone scatters more than that of the bonds. The lowest resonance is at 3.6 THz in r²SCAN, 3.5 THz in HSE06 and 3.4 THz in PBEsol.", "structure": {"host": {"cell_in_Å": {"r²SCAN": {"a": 4.754, "c": 12.98}, "HSE06": {"a": 4.751, "c": 12.973}, "PBEsol": {"a": 4.773, "c": 13.008}}, "sites_in_r²SCAN": [["Al", "12c", 0.0, 0.0, 0.1482], ["O", "18e", 0.3063, 0.0, 0.25]], "starting_structure": "a measured one from the Crystallography Open Database"}, "the_guest's_place_in_r²SCAN_as_fractions_of_the_cell": [0.0, 0.0, 0.145], "nearby_atoms_in_r²SCAN_in_Å_from_the_guest_with_x_along_a_and_y_in_the_plane_of_a_and_b": [["Ta", 0.0, 0.0, 0.0], ["O", 0.93, 1.45, -0.82], ["O", -1.72, 0.08, -0.82], ["O", 0.79, -1.52, -0.82], ["O", 1.49, 0.04, 1.39], ["O", -0.78, 1.27, 1.39], ["O", -0.71, -1.31, 1.39], ["Al", 0.0, 0.0, 2.82], ["Al", -2.48, 1.43, 0.54], ["Al", 0.0, -2.87, 0.54], ["Al", 2.48, 1.43, 0.54]]}, "notes": {"on all the methods": ["These values are for this defect alone, spread at random, with no clusters or precipitates. The higher concentrations may be far more than the crystal can dissolve.", "A charged defect comes with free carriers or with other defects that balance its charge, and their own scattering is left out, as is any heat that carriers conduct. For a shallow dopant, the free carriers can scatter more than the dopant does.", "The charge's pull on the ions is included only within the supercell. In 16 tests in r²SCAN, carrying it on to 11 Å by Coulomb's law typically raised the added resistivity by about 10% (from −4 to +21%), so it's probably a little low here, unless other charges screen that pull. The rates at the lowest frequencies typically rose by half, and at most nearly threefold, while some others fell. In 56 more tests it moved the lowest resonance by over 10% in about a tenth, and at most by a factor of two.", "Spin–orbit coupling is left out.", "In r²SCAN, the added resistivity at 1e20 per cm³ changes by 0.34% without the finest mesh of wavevectors, by relaxation times, and by 0.89% if the second neighbours' own force constants come from the strain alone.", "One of the pure crystal's shear moduli can be found from its long waves in two ways, which elasticity requires to agree. As speeds of sound, they differ by 7% in r²SCAN, probably from errors in the supercell's most distant force constants. ", "The pure crystal's own force constants and scattering rates were calculated once beforehand, in 304 core-hours, which the runs below leave out.", "VASP prints its BRMIX warning once in a charged cell's first, rough run, since that starts from neutral atoms' density. That one is harmless."]}, "run_times": ["r²SCAN relaxation in VASP, 2 runs (80 to 160 atoms): 410 to 807 s each on 16 vCPUs (AMD EPYC).", "r²SCAN force constants in VASP, 3 runs (80 to 160 atoms): 997 to 1,826 s each on 16 vCPUs (AMD EPYC, Intel Xeon).", "the change in the force constants, and the supercell's stability, 4 runs: 2 s each on 4 vCPUs (AMD EPYC).", "the T-matrix, and the Boltzmann equation in phono3py, 3 runs: 275 to 290 s each on 16 vCPUs (AMD EPYC).", "the scattering's phase shifts, for any resonances, 3 runs: 68 to 89 s each on 16 vCPUs (AMD EPYC).", "HSE06 relaxation in VASP (80 atoms): 562 s on 16 vCPUs (Intel Xeon).", "HSE06 force constants in VASP (80 atoms): 4,212 s on 16 vCPUs (AMD EPYC).", "PBEsol relaxation in VASP (80 atoms): 83 s on 16 vCPUs (Intel Xeon).", "PBEsol force constants in VASP (80 atoms): 439 s on 16 vCPUs (AMD EPYC)."]}